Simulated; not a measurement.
{"formula": "RbAg2TeCl8", "space_group": "P-1", "property": "relaxed structure and formation energy", "method": {"name": "r²SCAN+rVV10", "program": "dft", "known_error": "On compounds with a large volume per atom in our tests, it missed measured formation enthalpies by 0.06 eV per atom and volumes by 1.7% on average. Its competing phases and elements may have used any of our builds. Put on one zero, their energies agreed within 0.13 meV per atom in nine of ten, but about one magnetic run in fifty ended in another state."}, "notes": ["A learned potential took the relaxation's first steps, and DFT finished it. No distortion of lower symmetry was looked for, except any that an order of spins or orbitals brings, so the crystal may be unstable against one.", "The values with spin–orbit coupling rest on a further run, with no atom moved and the spins started along c. All the others leave it out.", "The hull is built from a list of measured and predicted phases of these elements, in the same method. Most of those were relaxed by a learned potential and then loosely by DFT, which in a few left the potential's cell as it was.", "In our tests the cohesive energies of 22 transition metals missed by 0.4 eV per atom on average, and a compound carries its elements' errors in proportion.", "A label such as Cl1 counts that element's sites, in the structure's order.", "The formation energy is relative to bcc Rb, fcc Ag, trigonal Te and Cl₂ molecules.", "Our list of phases has no other structure of this formula, so none was compared.", "Its gap is called direct or indirect in the zone of the magnetic cell, which is twice as large as the crystal's primitive cell and folds its bands.", "r²SCAN+rVV10 can choose the wrong magnetic order, or give one to a crystal that really has none."], "caution": "Some of these results are doubtful; see the notes after them.", "values": {"formation_energy_eV_per_atom": -0.94, "energy_above_hull_meV_per_atom": 80, "cohesive_energy_eV_per_atom": 2.62, "band_gap_eV": 0.15, "gap_is_direct": false, "least_direct_gap_eV": 0.16, "density_g_per_cm3": 3.68, "volume_Å3_per_atom": 26.81, "magnetic_order": "antiferromagnetic", "kind_of_order_is_decided_in_this_method": true, "net_moment_μB_per_formula_unit": 0.0, "formation_energy_with_spin_orbit_eV_per_atom": -0.936, "band_gap_with_spin_orbit_eV": 0.15, "dimensions_of_bonding": 3, "is_polar": false, "nearest_neighbours_Å": {"Ag–Cl": 2.45, "Te–Cl": 2.55, "Rb–Cl": 3.28}, "neighbours": {"Rb": "12 Cl at 3.28 to 4.04 Å and 2 Ag at 4.06 Å", "Ag": "5 Cl (4 at 2.45 to 2.62 and 1 at 3.18 Å) [1 more Cl at 3.39 Å]", "Te": "6 Cl (4 at 2.55 and 2 at 2.56 Å) [TeCl₆ octahedron, angles 86 to 94°]", "Cl1": "1 Te at 2.55 Å, 2 Ag at 3.18 and 3.39 Å and 2 Rb at 3.40 and 4.03 Å", "Cl2": "1 Te at 2.56 Å, 1 Ag at 2.62 Å (Te–Cl–Ag 164°) and 1 Rb at 3.28 Å", "Cl3": "1 Ag at 2.52 Å, 1 Te at 2.55 Å (Ag–Cl–Te 105°) and 1 Rb at 4.04 Å", "Cl4": "2 Ag at 2.45 and 2.55 Å (95° apart) and 2 Rb at 3.39 and 3.75 Å"}, "shortest_distances_of_other_pairs_Å": {"Ag–Ag": 3.69, "Rb–Te": 4.35}, "lowest_mixture_of_other_formulas": [{"formula": "TeCl4", "space_group": "C2/c", "share_of_atoms": 0.312, "formation_energy_eV_per_atom": -0.803, "structure_is_from": "the Materials Project"}, {"formula": "Ag3Cl4", "space_group": "P-1", "share_of_atoms": 0.292, "formation_energy_eV_per_atom": -0.66, "structure_is_by_analogy": true}, {"formula": "RbAgCl3", "space_group": "Pm-3m", "share_of_atoms": 0.208, "formation_energy_eV_per_atom": -1.366, "structure_is_from": "the Materials Project"}, {"formula": "Rb2TeCl6", "space_group": "Fm-3m", "share_of_atoms": 0.188, "formation_energy_eV_per_atom": -1.558, "structure_is_from": "the Materials Project"}], "energy_above_that_mixture_meV_per_atom": 80}, "structure": {"cell": {"a": 6.374, "b": 6.469, "c": 8.701, "alpha": 66.41, "beta": 79.39, "gamma": 80.83}, "sites": [["Rb", "1a", 0, 0, 0], ["Ag", "2i", 0.4169, 0.463, 0.2235], ["Te", "1b", 0, 0, 0.5], ["Cl", "2i", 0.0804, 0.6666, 0.7714], ["Cl", "2i", 0.2426, 0.7761, 0.34], ["Cl", "2i", 0.3041, 0.1966, 0.5211], ["Cl", "2i", 0.5156, 0.7768, 0.9559]], "relaxed_in": "r²SCAN+rVV10", "before_relaxation": {"source": "a calculated one from the Alexandria database", "space_group": "P-1", "cell": {"a": 6.591, "b": 6.61, "c": 9.273, "alpha": 73.73, "beta": 77.34, "gamma": 88.84}, "sites": [["Rb", "1a", 0, 0, 0], ["Ag", "2i", 0.3727, 0.4793, 0.2058], ["Te", "1b", 0, 0, 0.5], ["Cl", "2i", 0.0755, 0.7293, 0.7373], ["Cl", "2i", 0.1946, 0.7773, 0.3294], ["Cl", "2i", 0.3341, 0.2201, 0.4685], ["Cl", "2i", 0.4988, 0.7671, 0.9689]]}}, "notes_on_the_results": {"notes": ["The crystal's relaxation moved far from the starting structure.", "Through its 5 Cl, Ag shares an edge with 1 Ag, and corners with 3 Te. Through its 6 Cl, Te shares corners with 6 Ag. That count leaves out Rb.", "Spin–orbit coupling changes the gap by at most a third, and on average narrows the direct gaps by under a third of the least one, so the bands are taken not to be inverted by it.", "In r²SCAN+rVV10, a gap as narrow as this crystal's is often half the real one, or less."]}, "run_times": {"relaxation_and_ground_state": ["The learned potential PET-MAD, first guess at the structure, which DFT may not use (12 atoms): 15 s on 4 vCPUs (AMD EPYC).", "r²SCAN+rVV10 single point, 28 runs: from 4 s (12 atoms, 96 k-points, light settings) to 72 s (12 atoms, 80 k-points, spin-polarised, light settings) on 16 vCPUs, summing to 13 min.", "r²SCAN+rVV10 relaxation, 2 runs (12 atoms, spin-polarised): 37 s (120 k-points, 13 steps) and 45 s (144 k-points, 2 steps) on 16 vCPUs.", "r²SCAN+rVV10 single point with band energies, 4 runs (24 atoms, spin-polarised): from 10 s (3×3×3 k-mesh, bands at 13 k-points) to 2.9 min (160 k-points, bands at 155 k-points) on 16 vCPUs, summing to 7.5 min.", "r²SCAN+rVV10+SOC single point with band energies, 2 runs (24 atoms, 3×3×3 k-mesh): 1.9 min (with a search for the band edges over many further k-points) and 2.2 min (bands at 13 k-points) on 16 vCPUs (Intel Xeon).", "Together these used 7.0 vCPU-hours."]}}